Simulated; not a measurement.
{"formula": "ScIr2Ga4", "space_group": "R-3m", "property": "relaxed structure and formation energy", "method": {"name": "r²SCAN", "program": "dft", "known_error": "On alloys and other crystals with few anions or none in our tests, it missed measured formation enthalpies by 0.05 eV per atom and volumes by 1.5% on average. Its competing phases and elements may have used any of our builds. Put on one zero, their energies agreed within 0.13 meV per atom in nine of ten, but about one magnetic run in fifty ended in another state."}, "notes": ["A learned potential took the relaxation's first steps, and DFT finished it. No distortion of lower symmetry was looked for, except any that an order of spins or orbitals brings, so the crystal may be unstable against one.", "The values with spin–orbit coupling rest on a further run, with no atom moved. All the others leave it out.", "The hull is built from a list of measured and predicted phases of these elements, in the same method. Most of those were relaxed by a learned potential and then loosely by DFT, which in a few left the potential's cell as it was.", "In our tests the cohesive energies of 22 transition metals missed by 0.4 eV per atom on average, and a compound carries its elements' errors in proportion.", "The states at the Fermi level are averaged over about 0.1 eV.", "A label such as Ga1 counts that element's sites, in the structure's order.", "The formation energy is relative to hcp Sc (ferromagnetic in r²SCAN, unlike the real metal; the moments lower that metal by about 40 meV per Sc atom), fcc Ir and α-Ga.", "Our list of phases has no other structure of this formula, so none was compared."], "structure": {"cell": {"a": 4.316, "c": 20.858}, "sites": [["Sc", "3a", 0, 0, 0], ["Ir", "6c", 0, 0, 0.2549], ["Ga", "6c", 0, 0, 0.1343], ["Ga", "6c", 0, 0, 0.3932]], "relaxed_in": "r²SCAN", "before_relaxation": {"source": "a guess, made by putting other elements into another crystal's structure, and relaxing or resizing it with learned potentials", "space_group": "R-3m", "cell": {"a": 4.335, "c": 20.854}, "sites": [["Sc", "3a", 0, 0, 0], ["Ir", "6c", 0, 0, 0.2547], ["Ga", "6c", 0, 0, 0.1342], ["Ga", "6c", 0, 0, 0.3948]]}}, "values": {"formation_energy_eV_per_atom": -0.68, "energy_above_hull_meV_per_atom": 5, "cohesive_energy_eV_per_atom": 4.91, "band_gap_eV": 0.0, "states_at_fermi_level_per_eV_per_atom": 0.42, "unenhanced_sommerfeld_coefficient_mJ_per_K2_per_mol_of_atoms": 1.0, "density_g_per_cm3": 10.49, "volume_Å3_per_atom": 16.02, "magnetic_order": "none", "formation_energy_with_spin_orbit_eV_per_atom": -0.674, "band_gap_with_spin_orbit_eV": 0.0, "states_at_fermi_level_with_spin_orbit_per_eV_per_atom": 0.43, "dimensions_of_bonding": 3, "is_polar": false, "nearest_neighbours_Å": {"Ir–Ga": 2.52, "Sc–Ga": 2.79}, "neighbours": {"Sc": "8 Ga (6 at 2.79 and 2 at 2.80 Å) and 6 Ir at 2.98 Å", "Ir": "8 Ga (4 at 2.52, 3 at 2.75 and 1 at 2.88 Å) and 3 Sc at 2.98 Å", "Ga1": "4 Ir (1 at 2.52 and 3 at 2.75 Å), 1 Sc at 2.80 Å and 6 Ga (3 at 2.84 and 3 at 2.94 Å)", "Ga2": "4 Ir (3 at 2.52 and 1 at 2.88 Å), 3 Sc at 2.79 Å and 3 Ga at 2.94 Å"}, "lowest_mixture_of_other_formulas": [{"formula": "Sc2Ir3Ga9", "space_group": "Cmcm", "share_of_atoms": 0.4, "formation_energy_eV_per_atom": -0.663, "structure_is_by_analogy": true}, {"formula": "Ir3Ga5", "space_group": "P-4n2", "share_of_atoms": 0.343, "formation_energy_eV_per_atom": -0.517, "structure_is_from": "the Materials Project"}, {"formula": "Sc6Ir5Ga7", "space_group": "P6_3/mcm", "share_of_atoms": 0.257, "formation_energy_eV_per_atom": -0.943, "structure_is_from": "OQMD"}], "energy_above_that_mixture_meV_per_atom": 5}, "notes_on_the_results": {"notes": ["The relaxed crystal is itself among the listed phases, one built by analogy with a form of LiIr₂Ga₄.", "No lower state came from starting with parallel spins."]}, "run_times": {"relaxation_and_ground_state": ["The learned potential PET-MAD, first guess at the structure, which DFT may not use (7 atoms): 19 s on 4 vCPUs (AMD EPYC).", "r²SCAN single point, 5 runs (7 atoms): from 6 s (256 k-points, light settings) to 14 s (864 k-points) on 4 vCPUs (AMD EPYC), summing to 50 s.", "r²SCAN relaxation (7 atoms, 392 k-points, 5 steps): 14 s on 4 vCPUs (AMD EPYC).", "r²SCAN single point with band energies (7 atoms, 500 k-points, bands at 213 k-points): 11 s on 4 vCPUs (AMD EPYC).", "r²SCAN single point with density of states (7 atoms, 196 k-points, 1,568-point k-mesh for the density of states): 11 s on 4 vCPUs (AMD EPYC).", "r²SCAN+SOC single point with density of states (7 atoms, 196 k-points, 1,568-point k-mesh for the density of states): 15 s on 16 vCPUs (AMD EPYC).", "Together these used 11 vCPU-minutes."]}}